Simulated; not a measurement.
{"formula": "CsH3P2O6", "space_group": "P-1", "property": "surface energy and band edges", "of": {"face": "(0 1 1)", "termination": "2 H, with half a plane of O at 0.23 Å and O at 0.76 Å beneath it as cut"}, "method": {"name": "r²SCAN on a slab, with HSE06 for the band edges that are marked so", "program": "dft", "known_error": "In our tests on ten faces, ionisation energies were on average 0.4 eV off in HSE06 and 0.8 in r²SCAN, and up to 1.1 and 1.7 too low (MgO), and seven faces' affinities 0.3 and 0.4 eV off on average, and up to 0.9 and 1.2; the surface energy is untested."}, "notes": ["The cut isn't flat, but goes round some atoms.", "The slab is bare and stoichiometric. A learned potential (PET-OMat) chose its cut and starting positions, from which r²SCAN relaxed it, with its middle held. A reconstruction may have been missed.", "The remaining notes are on the crystal's structure and ground state.", "The gap in r²SCAN is typically 20 to 30% too narrow, by our tests."], "caution": "Some of these results are doubtful; see the notes after them.", "structure": {"cell": {"a": 7.468, "b": 7.588, "c": 7.822, "alpha": 88.66, "beta": 64.75, "gamma": 61.62}, "sites": [["Cs", "2i", 0.0403, 0.3026, 0.2704], ["H", "2i", 0.0901, 0.7945, 0.2584], ["H", "2i", 0.3841, 0.2107, 0.8257], ["H", "2i", 0.4585, 0.7097, 0.6775], ["P", "2i", 0.3482, 0.0323, 0.6356], ["P", "2i", 0.4552, 0.5712, 0.1435], ["O", "2i", 0.1384, 0.2105, 0.6382], ["O", "2i", 0.2398, 0.7944, 0.1977], ["O", "2i", 0.3446, 0.41, 0.876], ["O", "2i", 0.3353, 0.8346, 0.6458], ["O", "2i", 0.3828, 0.4503, 0.2873], ["O", "2i", 0.4002, 0.0672, 0.8009]], "relaxed_in": "r²SCAN", "starting_structure": "a calculated one from the Materials Project", "slab": {"atoms": 120, "thickness_A": 21.4, "surface_cell": {"a": 7.47, "b": 10.77, "gamma": 88.6}}}, "values": {"surface_energy_J_per_m2": 0.26, "ionisation_energy_eV": 6.4, "electron_affinity_eV": 0.04, "ionisation_energy_hse06_eV": 7.1, "electron_affinity_hse06_eV": -0.17, "tensile_surface_stress_averaged_over_directions_N_per_m": 0.2, "outer_atoms_move_out_from_slab_middle_A": {"H": {"least": 0.01, "greatest": 0.12}}}, "ground_state": {"method": "r²SCAN", "program": "dft", "energy_above_hull_meV_per_atom": 38, "magnetic_order": "none"}, "notes_on_the_results": {"notes": ["The slab's lowest empty level lies 0.5 eV below the crystal's conduction band. It isn't counted as a state of the face, since it is bound by under 0.7 eV, if at all, and so probably spreads into the vacuum.", "The gap is wider than any in our tests, so the band edges may be off by more than in those.", "The cut breaks 9.9 Cs–O (3.25 to 3.37 Å) bonds per nm², besides 2.5 H–O (1.43 Å) contacts and 2.5 H···O (1.57 Å) hydrogen bonds, for the two new faces together."]}, "run_times": {"this_property": ["The learned potential PET-OMat, first guess at the structure, which DFT may not use (24 atoms): 12 s on 4 vCPUs (Intel Xeon).", "The learned potential PET-OMat, screening and relaxations of candidate slabs, 3 runs (at most 128 atoms): from 3.8 min (1 face) to 20 min (16 faces) on 16 vCPUs (AMD EPYC), summing to 29 min.", "r²SCAN relaxation in a fixed cell, 6 runs (cell with vacuum): from 66 s (72 atoms, 6 k-points, 10 steps) to 1.9 min (48 atoms, 9 k-points, 11 steps) on 16 vCPUs (Intel Xeon), summing to 8.7 min.", "r²SCAN single point, 11 runs (cell with vacuum): from 16 s (48 atoms, 4 k-points) to 74 s (72 atoms, 9 k-points) on 16 vCPUs (Intel Xeon), summing to 6.8 min.", "r²SCAN single point, 3 runs (24 atoms, 36 k-points): 18 to 21 s each on 4 vCPUs (Intel Xeon), summing to 57 s.", "r²SCAN single point with band energies, 3 runs (cell with vacuum): from 86 s (72 atoms, 9 k-points, bands at 20 k-points) to 4.2 min (120 atoms, 6 k-points, bands at 17 k-points) on 16 vCPUs (Intel Xeon), summing to 7.2 min.", "r²SCAN single point with band energies (24 atoms, 3×3×3 k-mesh, bands at 1 k-point): 15 s on 4 vCPUs (Intel Xeon).", "HSE06 single point with band energies (24 atoms, 3×3×3 k-mesh, bands at 2 k-points): 39 s on 16 vCPUs (Intel Xeon).", "HSE06 single point, 3 runs (4 k-points, cell with vacuum): from 49 s (48 atoms) to 2.2 min (72 atoms) on 16 vCPUs (Intel Xeon), summing to 4.4 min.", "Together these used 15 vCPU-hours.", "These runs were for 3 cuts of its faces together."]}}